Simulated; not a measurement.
{"property": "hyperfine couplings of a paramagnetic defect, as ESR and ENDOR would see them", "host": "crystalline InGaZnO₄, with Ga and Zn ordered in rows", "formula": "InGaZnO4", "defect": "Mg on a site of Zn next to an interstitial O", "symbol": "Mg_Zn–O_i", "charge": 1, "spin_S": "1/2", "method": "Every coupling is calculated by DFT, and not measured, in the plane-wave PAW program VASP 6.6.1 (a patched build), with the tensors as in Szász, Hornos, Marsman and Gali (Phys. Rev. B 88, 075202). Each is under its method's name: the screened hybrid HSE06; DD-PBE0, an unscreened hybrid with a share of 1/ε∞ = 0.247 of exact exchange (with ε∞ from r²SCAN in our DFT code); the meta-GGA r²SCAN; or the GGA PBEsol. With less exact exchange a trapped carrier tends to spread further. The cell has 168 sites, on r²SCAN's lattice from our DFT code, with the Γ point alone, a cutoff of 405 eV and the PAW files Ga_d_GW, In_d, Mg_pv, O and Zn_GW. The starting structure and the spin came from an earlier search over sites, shapes and spins, in r²SCAN and HSE06 in our DFT code. HSE06 relaxed it at that spin, aiming at forces under 0.05 eV/Å. Each method was then made self-consistent at that one structure and spin, from HSE06's orbitals. The contact term includes VASP's perturbative term for the core's polarisation at O, which VASP finds with a GGA's potential in every method. It leaves out the frozen core's polarisation at Ga, In, Mg and Zn. The calculation is scalar-relativistic, with no spin–orbit coupling, and so has no g shift and no orbital term. It has no vibrations either. Nuclear spins, moments and abundances are from EasySpin's table, after Stone (IAEA INDC(NDS)-0658 and 0650). For Zn the quadrupole moment is from Stone's later table (INDC(NDS)-0833).", "lab_check": "For nuclei other than transition-metal guests' own, the method passed its check against 73 measured couplings of 45 centres: HSE06's median error in a coupling's size was 7%, with 65 within 30%. DD-PBE0's was 7%, r²SCAN's 10% and PBEsol's 19%. HSE06's median error in 16 measured quadrupole couplings' sizes was 8%, and 58 of 71 centres had the point group of their source's model. Signs weren't checked, and many of the measured values were read from abstracts or from others' tables. Another 8 measured centres have no finished calculation.", "known_error": "In tests in HSE06 on a few centres, the largest coupling of the atom with the most spin changed by up to 7% in a cell twice as large (5 centres, in SiC, AlN, Si₃N₄ and HfO₂), by up to 3% with a higher cutoff and finer grids (9 centres), and by under 1% when relaxed further (10). In the first two of those tests, weaker couplings changed by up to 11% and 6%. All of those were at the Γ point. For five more centres in smaller cells of InGaZnO₄, In₂O₃ and ZnO, three of them at a mean-value point, the higher cutoff and finer grids changed none by over 4%. In narrower gaps the spin reaches further, and the errors are larger: for Se⁺ in Si, in PBEsol, 512 sites on a mesh changed the nearest Si's coupling by about 20%, and a weaker one by over a factor of two. Each PAW file was tested on a few small radicals or free ions, against all-electron X2C in PySCF in the same functional, with the coupling's operator by our own code. Each isotope below has VASP's error in a for the worst test with s-like spin, and for the worst with pure p or d spin, whose a comes from polarisation alone, where there was such a test. Those errors are percentages of the all-electron HSE06 value, and a positive one lies on the side away from zero. With p or d spin, much of r²SCAN's and PBEsol's difference from HSE06 in a is this error in the core's treatment, so b and the atoms' spins compare the functionals more fairly. The field gradients weren't tested in that way. Quadrupole couplings of B, Zn, Ga, Ge and In may be somewhat off. Searching 61 defects again, with three times the random moves, found a lower state at 7 of their 183 stable charges (4%).", "definitions": "Couplings are for H = S·A·I, with the state's whole spin S, and include the sign of the isotope's magnetic moment. The isotropic part a is the contact term. The axial part b is half of the dipolar principal value of largest size, so an axial tensor has a + 2b along its axis and a − b across it. At g = 2, 28.0 MHz splits a line by 1 mT. Vzz is the electric field gradient's principal value of largest size, and η is |Vxx − Vyy|/|Vzz|. In the methods other than HSE06, b and Vzz are from the principal values whose axes lie nearest to HSE06's. An atom's spin is the net spin, in electrons, of all the space that is nearer to it than to any other atom, so a vacancy's is shared among its neighbours. The parts by angular momentum are those within its PAW sphere, which misses much of a diffuse orbital and can take in some of a neighbour's. Places are in Å from the defect's middle. They and the axes are in the Cartesian frame of the primitive cell below. A small v is a vacancy.", "structure_in_HSE06": {"in_words": "One Mg lies 0.38 Å from a 5-fold site of Zn, with 6 O at 1.97 to 2.13 Å. One O lies 0.76 Å from a 4-fold site of O, with 1 O at 1.33 Å, 1 Mg at 2.12 Å and 1 In at 2.23 Å. Those two atoms are 2.12 Å apart. Of the host's other atoms, these have drawn apart: In–O from 2.17 to 3.12 Å.", "atoms_as_element_x_y_z_spin": ["O -0.35 0.57 -0.67 0.46", "Mg 0.05 0.03 1.35 0.00", "O 0.30 -0.59 -0.68 0.46", "O 1.80 -0.87 1.41 0.03", "O 0.16 1.99 1.42 0.03", "O -1.65 -0.96 1.28 0.00", "O 0.16 0.09 3.35 0.00", "In 0.07 2.10 -2.22 0.00", "In -1.72 -1.00 -2.25 0.00", "O -1.58 2.92 -1.07 0.00", "O -1.56 0.95 -3.13 0.01", "O -3.21 -0.02 -0.97 0.01", "Ga 0.14 2.01 3.56 0.00", "Ga 1.81 -0.89 3.56 0.00", "Zn -1.60 -0.93 3.63 0.00"]}, "spin_on_all_atoms_by_element": {"HSE06": {"Ga": 0.0, "In": -0.01, "Mg": 0.0, "O": 1.01, "Zn": 0.0}, "DD-PBE0": {"Ga": 0.0, "In": -0.01, "Mg": 0.0, "O": 1.01, "Zn": 0.0}, "r²SCAN": {"Ga": 0.0, "In": -0.01, "Mg": 0.0, "O": 1.01, "Zn": 0.0}, "PBEsol": {"Ga": 0.0, "In": 0.0, "Mg": 0.0, "O": 1.0, "Zn": 0.01}}, "isotopes": {"¹⁷O": {"I": "5/2", "γ/2π_MHz/T": -5.774, "Q_barn": -0.0256, "natural_abundance_percent": 0.038, "tests_on_radicals": {"with s-like spin": {"all_electron_a_in_HSE06_MHz": -275, "VASP's_error_percent": {"HSE06": 3, "r²SCAN": 15, "PBEsol": 6}}, "with pure p spin": {"all_electron_a_in_HSE06_MHz": -58.8, "VASP's_error_percent": {"HSE06": 5, "r²SCAN": 69, "PBEsol": 19}}, "VASP's_error_in_b_in_HSE06_percent": 2}}, "²⁵Mg": {"I": "5/2", "γ/2π_MHz/T": -2.608, "Q_barn": 0.199, "natural_abundance_percent": 10.0, "tests_on_radicals": {"with s-like spin": {"all_electron_a_in_HSE06_MHz": -177, "VASP's_error_percent": {"HSE06": 0, "r²SCAN": -6, "PBEsol": 0}}, "VASP's_error_in_b_in_HSE06_percent": 1}}, "¹¹⁵In": {"I": "9/2", "γ/2π_MHz/T": 9.386, "Q_barn": 0.77, "natural_abundance_percent": 95.71, "tests_on_radicals": {"with s-like spin": {"all_electron_a_in_HSE06_MHz": 3007, "VASP's_error_percent": {"HSE06": -3, "r²SCAN": 0, "PBEsol": 1}}, "with pure p spin": {"all_electron_a_in_HSE06_MHz": -489, "VASP's_error_percent": {"HSE06": -3, "r²SCAN": 2, "PBEsol": -2}}, "VASP's_error_in_b_in_HSE06_percent": 0}}, "⁶⁹Ga": {"I": "3/2", "γ/2π_MHz/T": 10.248, "Q_barn": 0.171, "natural_abundance_percent": 60.108, "tests_on_radicals": {"with s-like spin": {"all_electron_a_in_HSE06_MHz": 1783, "VASP's_error_percent": {"HSE06": -1, "r²SCAN": -3, "PBEsol": 0}}, "with pure p spin": {"all_electron_a_in_HSE06_MHz": -310, "VASP's_error_percent": {"HSE06": 22, "r²SCAN": 31, "PBEsol": 5}}, "VASP's_error_in_b_in_HSE06_percent": -2}}, "⁶⁷Zn": {"I": "5/2", "γ/2π_MHz/T": 2.669, "Q_barn": 0.122, "natural_abundance_percent": 4.1, "tests_on_radicals": {"with s-like spin": {"all_electron_a_in_HSE06_MHz": 577, "VASP's_error_percent": {"HSE06": -2, "r²SCAN": -1, "PBEsol": 0}}, "VASP's_error_in_b_in_HSE06_percent": 3}}}, "about_the_shells": "No symmetry was imposed on the runs. The approximate point group has those of the crystal's operations that keep the nearby atoms within 0.07 Å (0.2 Å in a flexible network, if its bonds match), and the main spins and their couplings within 15%, in HSE06 or on a mesh if one was run. Spins and tensors are averaged over it, since the supercell and its k-point often have less symmetry than the defect. Where they split like nuclei by more than that, the group found is too low. A shell is the nuclei of one element that lie about as far from the defect's middle and whose principal values match within about 5% of the largest, by symmetry or by chance. Its values are their mean, and its place, neighbours and axis are those of one of them. Only the defect's own atoms, those with the most spin and the most strongly coupled are given, and none that lies nearly as close to the defect's image in the next cell. The values are for one frozen structure, whose spin can be gathered on fewer atoms than ESR finds. A real centre that hops or tunnels between like distortions shows their average, and one on another of the host's sites may differ.", "approximate_point_group": "Cs", "shells": [{"nucleus": "¹⁷O", "count": 2, "role": "the defect's own and the one with the most spin in HSE06", "place_Å": "-0.35 0.57 -0.67", "neighbours": "1 O at 1.33 Å, 1 Mg at 2.12 Å and 1 In at 2.23 Å", "spin_on_each_atom": {"HSE06": 0.462, "DD-PBE0": 0.463, "r²SCAN": 0.427, "PBEsol": 0.397}, "spin_in_its_sphere_in_HSE06": {"s": 0.008, "p": 0.393}, "isotropic_a_MHz": {"HSE06": -40.7, "DD-PBE0": -40.0, "r²SCAN": -59.1, "PBEsol": -18.1}, "core's_part_of_a_in_HSE06_MHz": 68.8, "axial_b_MHz": {"HSE06": -83.5, "DD-PBE0": -83.6, "r²SCAN": -77.3, "PBEsol": -69.3}, "principal_values_in_HSE06_MHz": [-208, 44.6, 41.0], "axis_of_b_in_HSE06": "0.74 0.42 0.53", "quadrupole_coupling_eQVzz/h_MHz": {"HSE06": 14.2, "DD-PBE0": 14.2, "r²SCAN": 13.6, "PBEsol": 12.4}, "η_in_HSE06": 0.96}, {"nucleus": "²⁵Mg", "count": 1, "role": "the defect's own", "place_Å": "0.05 0.03 1.35", "from_the_nearest_atom_with_the_most_spin_Å": 2.12, "neighbours": "6 O at 1.97 to 2.13 Å", "spin_on_each_atom": {"HSE06": -0.004, "DD-PBE0": -0.004, "r²SCAN": -0.004, "PBEsol": -0.003}, "spin_in_its_sphere_in_HSE06": {"s": -0.001, "p": -0.002}, "isotropic_a_MHz": {"HSE06": 2.38, "DD-PBE0": 2.34, "r²SCAN": 2.32, "PBEsol": 2.0}, "axial_b_MHz": {"HSE06": -0.25, "DD-PBE0": -0.25, "r²SCAN": -0.22, "PBEsol": -0.23}, "principal_values_in_HSE06_MHz": [2.64, 2.62, 1.88], "axis_of_b_in_HSE06": "0.04 0.02 1.00", "quadrupole_coupling_eQVzz/h_MHz": {"HSE06": 4.75, "DD-PBE0": 4.73, "r²SCAN": 4.66, "PBEsol": 4.01}, "η_in_HSE06": 0.83}, {"nucleus": "¹¹⁵In", "count": 2, "place_Å": "1.85 -1.00 -2.22", "from_the_nearest_atom_with_the_most_spin_Å": 2.23, "neighbours": "6 O at 2.08 to 2.24 Å", "spin_on_each_atom": {"HSE06": -0.001, "DD-PBE0": -0.001, "r²SCAN": -0.002, "PBEsol": -0.001}, "spin_in_its_sphere_in_HSE06": {"s": -0.001, "p": -0.002}, "isotropic_a_MHz": {"HSE06": -25.9, "DD-PBE0": -25.1, "r²SCAN": -34.4, "PBEsol": -33.8}, "axial_b_MHz": {"HSE06": -0.75, "DD-PBE0": -0.74, "r²SCAN": -1.07, "PBEsol": -0.79}, "principal_values_in_HSE06_MHz": [-27.4, -25.3, -25.0], "axis_of_b_in_HSE06": "0.80 -0.24 -0.55", "quadrupole_coupling_eQVzz/h_MHz": {"HSE06": 195, "DD-PBE0": 195, "r²SCAN": 186, "PBEsol": 187}, "η_in_HSE06": 0.52}, {"nucleus": "¹¹⁵In", "count": 1, "place_Å": "-1.72 -1.00 -2.25", "from_the_nearest_atom_with_the_most_spin_Å": 2.59, "neighbours": "5 O at 2.07 to 2.20 Å", "spin_on_each_atom": {"HSE06": -0.003, "DD-PBE0": -0.003, "r²SCAN": -0.002, "PBEsol": 0.0}, "spin_in_its_sphere_in_HSE06": {"s": -0.001, "p": -0.004}, "isotropic_a_MHz": {"HSE06": -13.6, "DD-PBE0": -12.4, "r²SCAN": -12.2, "PBEsol": -6.62}, "axial_b_MHz": {"HSE06": -1.56, "DD-PBE0": -1.54, "r²SCAN": -1.08, "PBEsol": -0.39}, "principal_values_in_HSE06_MHz": [-16.8, -12.2, -12.0], "axis_of_b_in_HSE06": "0.62 0.36 0.70", "quadrupole_coupling_eQVzz/h_MHz": {"HSE06": 198, "DD-PBE0": 198, "r²SCAN": 190, "PBEsol": 192}, "η_in_HSE06": 0.05}, {"nucleus": "¹⁷O", "count": 2, "place_Å": "0.16 1.99 1.42", "from_the_nearest_atom_with_the_most_spin_Å": 2.58, "neighbours": "2 Ga at 1.86 to 2.14 Å, 1 Mg at 1.97 Å and 1 Zn at 1.98 Å", "spin_on_each_atom": {"HSE06": 0.027, "DD-PBE0": 0.027, "r²SCAN": 0.046, "PBEsol": 0.055}, "spin_in_its_sphere_in_HSE06": {"s": 0.001, "p": 0.025}, "isotropic_a_MHz": {"HSE06": -5.66, "DD-PBE0": -5.55, "r²SCAN": -8.54, "PBEsol": -4.75}, "core's_part_of_a_in_HSE06_MHz": 4.16, "axial_b_MHz": {"HSE06": -5.17, "DD-PBE0": -5.1, "r²SCAN": -8.21, "PBEsol": -9.24}, "principal_values_in_HSE06_MHz": [-16.0, -0.51, -0.47], "axis_of_b_in_HSE06": "0.10 0.50 0.86", "quadrupole_coupling_eQVzz/h_MHz": {"HSE06": -2.99, "DD-PBE0": -3.0, "r²SCAN": -2.73, "PBEsol": -2.62}, "η_in_HSE06": 0.77}, {"nucleus": "⁶⁹Ga", "count": 2, "place_Å": "0.14 2.01 3.56", "from_the_nearest_atom_with_the_most_spin_Å": 4.49, "neighbours": "5 O at 1.87 to 2.14 Å", "spin_on_each_atom": {"HSE06": 0.0, "DD-PBE0": 0.0, "r²SCAN": 0.0, "PBEsol": 0.001}, "spin_in_its_sphere_in_HSE06": {"d": 0.001}, "isotropic_a_MHz": {"HSE06": -5.62, "DD-PBE0": -5.44, "r²SCAN": -9.47, "PBEsol": -7.05}, "axial_b_MHz": {"HSE06": 0.38, "DD-PBE0": 0.39, "r²SCAN": 0.57, "PBEsol": 0.72}, "principal_values_in_HSE06_MHz": [-6.03, -5.96, -4.85], "axis_of_b_in_HSE06": "0.00 0.14 0.99", "quadrupole_coupling_eQVzz/h_MHz": {"HSE06": -9.82, "DD-PBE0": -9.83, "r²SCAN": -9.3, "PBEsol": -8.97}, "η_in_HSE06": 0.79}, {"nucleus": "⁶⁹Ga", "count": 2, "place_Å": "1.73 2.91 1.04", "from_the_nearest_atom_with_the_most_spin_Å": 3.57, "neighbours": "5 O at 1.86 to 2.21 Å", "spin_on_each_atom": {"HSE06": -0.001, "DD-PBE0": -0.001, "r²SCAN": -0.001, "PBEsol": -0.001}, "isotropic_a_MHz": {"HSE06": -4.4, "DD-PBE0": -4.32, "r²SCAN": -7.73, "PBEsol": -7.73}, "axial_b_MHz": {"HSE06": 0.32, "DD-PBE0": 0.32, "r²SCAN": 0.32, "PBEsol": 0.32}, "principal_values_in_HSE06_MHz": [-4.73, -4.7, -3.77], "axis_of_b_in_HSE06": "0.40 0.74 0.53", "quadrupole_coupling_eQVzz/h_MHz": {"HSE06": 16.1, "DD-PBE0": 16.2, "r²SCAN": 15.2, "PBEsol": 14.1}, "η_in_HSE06": 0.12}, {"nucleus": "⁶⁷Zn", "count": 2, "place_Å": "1.74 -2.79 0.93", "from_the_nearest_atom_with_the_most_spin_Å": 3.08, "neighbours": "4 O at 1.98 to 2.00 Å", "spin_on_each_atom": {"HSE06": -0.001, "DD-PBE0": -0.001, "r²SCAN": 0.0, "PBEsol": 0.0}, "isotropic_a_MHz": {"HSE06": -0.58, "DD-PBE0": -0.56, "r²SCAN": -1.02, "PBEsol": -1.1}, "axial_b_MHz": {"HSE06": 0.1, "DD-PBE0": 0.1, "r²SCAN": 0.11, "PBEsol": 0.12}, "principal_values_in_HSE06_MHz": [-0.69, -0.66, -0.37], "axis_of_b_in_HSE06": "-0.48 0.69 -0.54", "quadrupole_coupling_eQVzz/h_MHz": {"HSE06": 4.61, "DD-PBE0": 4.61, "r²SCAN": 4.38, "PBEsol": 4.36}, "η_in_HSE06": 0.84}], "agreement_between_methods": {"about": "Each is against HSE06. The overlap is 1 − Σ|s − s′|/Σ(|s| + |s′|) over all atoms, and is 1 where their spins are the same. The counts and the mean are over the shells above that have a principal value of 5 MHz or more in HSE06, and the mean is of the changes' sizes, in the principal value whose axis lies nearest to that of HSE06's largest. DD-PBE0 has nearly HSE06's share of exact exchange in this host, so their agreement is little test.", "DD-PBE0": {"overlap_of_the_atoms'_spins": 1.0, "shells_with_the_same_sign_of_a": "5 of 5", "same_strongest_shell": true, "mean_change_in_the_largest_principal_value_percent": 3}, "r²SCAN": {"overlap_of_the_atoms'_spins": 0.93, "shells_with_the_same_sign_of_a": "5 of 5", "same_strongest_shell": true, "mean_change_in_the_largest_principal_value_percent": 35}, "PBEsol": {"overlap_of_the_atoms'_spins": 0.87, "shells_with_the_same_sign_of_a": "5 of 5", "same_strongest_shell": true, "mean_change_in_the_largest_principal_value_percent": 37}}, "host_crystal": {"space_group": "P2/m", "primitive_cell_Å": ["6.6346 0.0248 0.0275", "-1.6479 2.8543 0.0000", "1.6985 0.9806 8.6074"], "supercell_matrix": [[-2, -3, 1], [0, 3, -1], [-1, -3, -1]], "nearest_image_Å": 13.2}, "run_times": ["a rough start in PBEsol or PBEsol+U, an HSE06 relaxation, and the couplings in HSE06 and then in the three other methods, in VASP (169 atoms): 8,063 s on 32 vCPUs (Intel Xeon)."]}